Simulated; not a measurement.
{"series": "On β-ZrF₄(100), Al(CH₃)₂L hands one L to one Zr atom, and leaves with one of the surface's halogen atoms", "what_changes": "the ligand L", "about": "These values are gathered from the members' own records, and the series may have further members that aren't given here. A pair of members is compared in the methods that have both. The methods disagree on it if two put it in opposite orders, each by more than any stated margin, and it's otherwise too close to tell if one is within that margin. Signs are counted likewise. A percentage is null where the mean size is within the margin. Agreement between methods doesn't show that they're right.", "quantities": [{"quantity": "the barrier from the lowest earlier minimum on the surface to the saddle, in eV", "methods_and_checks": ["A model of a step in thermal atomic layer etching. Materials and reagents are varied systematically, so this pair needn't be a known or workable etch. A star marks what is bound to the surface. Each gas is the one written molecule, though some would condense or form dimers, as those of Al and Ga do strongly. Plane-wave PAW DFT on slabs in the DFT code, with no zero-point terms. A learned potential proposed the structures, r²SCAN+rVV10 converged them, and any other method is a single point on those. This sort missed our check against the temperatures at which chlorosilanes begin to exchange Cl for F on fluoride powders, which tests only an order. Over 14 cases, the path's highest point over the free reagent in r²SCAN+rVV10 put 16 of 22 like pairs (73%) in the measured order, where the mark was 75% and chance gives 50%. No other reagent or sort of surface was tested. Si(CH₃)₄, which doesn't react, lay above SiCl₄ on 5 of the 5 fluorides that have both values, where the mark was 5 of 6. No single step's measured barrier was found. RPBE has no dispersion term, so can put a state that dispersion binds, as it does a large adsorbed molecule, far too high. The methods' agreement is therefore also counted without it. A search with twice the effort and another seed led DFT to a highest saddle or a product over 0.1 eV lower in 8 of 28 repeated cases (by up to 1.19 eV), and to another sort of outcome in 3. On bare oxides alone, it found a lower one in 4 of 7. "], "members": [{"member": "CH₃", "note": "F* + Al(CH₃)₃ → CH₃* + AlF(CH₃)₂. Al goes to a terminal F of the same Zr atom. The Al–F bond is already made at the path's start, and its forming may have a barrier. In r²SCAN+rVV10 this path's own products lie 1.5 eV above the saddle. Its own record lists a doubt.", "r²SCAN+rVV10": 0.18, "HSE06-D3(BJ)": 0.18, "rev-vdW-DF2": 0.17, "RPBE": 0.22, "ωB97M-V": 0.12}, {"member": "Cl", "note": "F* + AlCl(CH₃)₂ → Cl* + AlF(CH₃)₂. Al goes to a terminal F of the same Zr atom. The Al–F bond is already made at the path's start, and its forming may have a barrier. In r²SCAN+rVV10 this path's own products lie 1.5 eV above the saddle. Its own record lists a doubt.", "r²SCAN+rVV10": 0.31, "HSE06-D3(BJ)": 0.34, "rev-vdW-DF2": 0.25, "RPBE": 0.2, "ωB97M-V": 0.28}, {"member": "H", "note": "F* + AlH(CH₃)₂ → H* + AlF(CH₃)₂. Al goes to a terminal F of the same Zr atom. The Al–F bond is already made at the path's start, and its forming may have a barrier. In r²SCAN+rVV10 this path's own products lie 1.8 eV above the saddle. Its own record lists a doubt.", "r²SCAN+rVV10": 0.6, "HSE06-D3(BJ)": 0.65, "rev-vdW-DF2": 0.57, "RPBE": 0.56, "ωB97M-V": 0.5}, {"member": "OCH₃", "note": "F* + Al(CH₃)₂(OCH₃) → OCH₃* + AlF(CH₃)₂. Al goes to a terminal F of the same Zr atom. The Al–F bond is already made at the path's start, and its forming may have a barrier. In r²SCAN+rVV10 this path's own products lie 1.4 eV above the saddle. Its own record lists a doubt.", "r²SCAN+rVV10": 0.38, "HSE06-D3(BJ)": 0.43, "rev-vdW-DF2": 0.43, "RPBE": 0.6, "ωB97M-V": 0.38}], "agreement": {"margin": 0.03, "all methods but RPBE": {"on_each_member's_sign": {"agree": 4, "disagree": 0}, "on_each_pair's_order": {"agree": 6, "disagree": 0}}, "all methods": {"on_each_member's_sign": {"agree": 4, "disagree": 0}, "on_each_pair's_order": {"agree": 4, "disagree": 1, "too_close_to_tell": 1}}, "HSE06-D3(BJ) against r²SCAN+rVV10": {"on_each_member's_sign": {"agree": 4, "disagree": 0}, "on_each_pair's_order": {"agree": 6, "disagree": 0}, "mean_difference": 0.0325, "mean_absolute_difference_as_percent_of_the_mean_size": 8.8, "mean_absolute_difference_in_changes_between_members_as_percent_of_their_mean_size": 12.8}, "rev-vdW-DF2 against r²SCAN+rVV10": {"on_each_member's_sign": {"agree": 4, "disagree": 0}, "on_each_pair's_order": {"agree": 6, "disagree": 0}, "mean_difference": -0.0125, "mean_absolute_difference_as_percent_of_the_mean_size": 10.2, "mean_absolute_difference_in_changes_between_members_as_percent_of_their_mean_size": 26.3}, "ωB97M-V against r²SCAN+rVV10": {"on_each_member's_sign": {"agree": 4, "disagree": 0}, "on_each_pair's_order": {"agree": 6, "disagree": 0}, "mean_difference": -0.0475, "mean_absolute_difference_as_percent_of_the_mean_size": 12.9, "mean_absolute_difference_in_changes_between_members_as_percent_of_their_mean_size": 24.8}, "RPBE against r²SCAN+rVV10": {"on_each_member's_sign": {"agree": 4, "disagree": 0}, "on_each_pair's_order": {"agree": 4, "disagree": 1, "too_close_to_tell": 1}, "mean_difference": 0.0275, "mean_absolute_difference_as_percent_of_the_mean_size": 27.9, "mean_absolute_difference_in_changes_between_members_as_percent_of_their_mean_size": 80.5}}}, {"quantity": "the largest rise on the whole way from the reactants to the products, any desorption included, in eV", "methods_and_checks": ["A model of a step in thermal atomic layer etching. Materials and reagents are varied systematically, so this pair needn't be a known or workable etch. A star marks what is bound to the surface. Each gas is the one written molecule, though some would condense or form dimers, as those of Al and Ga do strongly. Plane-wave PAW DFT on slabs in the DFT code, with no zero-point terms. A learned potential proposed the structures, r²SCAN+rVV10 converged them, and any other method is a single point on those. This sort missed our check against the temperatures at which chlorosilanes begin to exchange Cl for F on fluoride powders, which tests only an order. Over 14 cases, the path's highest point over the free reagent in r²SCAN+rVV10 put 16 of 22 like pairs (73%) in the measured order, where the mark was 75% and chance gives 50%. No other reagent or sort of surface was tested. Si(CH₃)₄, which doesn't react, lay above SiCl₄ on 5 of the 5 fluorides that have both values, where the mark was 5 of 6. No single step's measured barrier was found. RPBE has no dispersion term, so can put a state that dispersion binds, as it does a large adsorbed molecule, far too high. The methods' agreement is therefore also counted without it. A search with twice the effort and another seed led DFT to a highest saddle or a product over 0.1 eV lower in 8 of 28 repeated cases (by up to 1.19 eV), and to another sort of outcome in 3. On bare oxides alone, it found a lower one in 4 of 7. "], "members": [{"member": "CH₃", "note": "F* + Al(CH₃)₃ → CH₃* + AlF(CH₃)₂. Al goes to a terminal F of the same Zr atom. The Al–F bond is already made at the path's start, and its forming may have a barrier. In r²SCAN+rVV10 this path's own products lie 1.5 eV above the saddle. In r²SCAN+rVV10 it is the leaving molecule's desorption (with any later settling of the surface), after the exchange, from the most strongly bound state that a separate search found, into which no path was calculated. Along the path alone it's 1.96 eV. Its own record lists a doubt.", "r²SCAN+rVV10": 2.11, "HSE06-D3(BJ)": 2.01, "rev-vdW-DF2": 1.72, "RPBE": 0.74, "ωB97M-V": 2.08}, {"member": "Cl", "note": "F* + AlCl(CH₃)₂ → Cl* + AlF(CH₃)₂. Al goes to a terminal F of the same Zr atom. The Al–F bond is already made at the path's start, and its forming may have a barrier. In r²SCAN+rVV10 this path's own products lie 1.5 eV above the saddle. In r²SCAN+rVV10 it is the leaving molecule's desorption (with any later settling of the surface), after the exchange, from the most strongly bound state that a separate search found, into which no path was calculated. Along the path alone it's 1.82 eV. Its own record lists a doubt.", "r²SCAN+rVV10": 2.04, "HSE06-D3(BJ)": 1.87, "rev-vdW-DF2": 1.65, "RPBE": 0.6, "ωB97M-V": 2.03}, {"member": "H", "note": "F* + AlH(CH₃)₂ → H* + AlF(CH₃)₂. Al goes to a terminal F of the same Zr atom. The Al–F bond is already made at the path's start, and its forming may have a barrier. In r²SCAN+rVV10 this path's own products lie 1.8 eV above the saddle. It runs up to products 0.2 eV above their lowest form. Its own record lists a doubt.", "r²SCAN+rVV10": 2.35, "HSE06-D3(BJ)": 2.26, "rev-vdW-DF2": 2.04, "RPBE": 1.18, "ωB97M-V": 2.21}, {"member": "OCH₃", "note": "F* + Al(CH₃)₂(OCH₃) → OCH₃* + AlF(CH₃)₂. Al goes to a terminal F of the same Zr atom. The Al–F bond is already made at the path's start, and its forming may have a barrier. In r²SCAN+rVV10 this path's own products lie 1.4 eV above the saddle. In r²SCAN+rVV10 it is the leaving molecule's desorption (with any later settling of the surface), after the exchange, from the most strongly bound state that a separate search found, into which no path was calculated. Along the path alone it's 1.89 eV. Its own record lists a doubt.", "r²SCAN+rVV10": 2.11, "HSE06-D3(BJ)": 2.0, "rev-vdW-DF2": 1.69, "RPBE": 0.68, "ωB97M-V": 2.05}], "agreement": {"margin": 0.03, "all methods but RPBE": {"on_each_member's_sign": {"agree": 4, "disagree": 0}, "on_each_pair's_order": {"agree": 4, "disagree": 0, "too_close_to_tell": 2}}, "all methods": {"on_each_member's_sign": {"agree": 4, "disagree": 0}, "on_each_pair's_order": {"agree": 4, "disagree": 0, "too_close_to_tell": 2}}, "HSE06-D3(BJ) against r²SCAN+rVV10": {"on_each_member's_sign": {"agree": 4, "disagree": 0}, "on_each_pair's_order": {"agree": 5, "disagree": 0, "too_close_to_tell": 1}, "mean_difference": -0.118, "mean_absolute_difference_as_percent_of_the_mean_size": 5.5, "mean_absolute_difference_in_changes_between_members_as_percent_of_their_mean_size": 26.9}, "rev-vdW-DF2 against r²SCAN+rVV10": {"on_each_member's_sign": {"agree": 4, "disagree": 0}, "on_each_pair's_order": {"agree": 5, "disagree": 0, "too_close_to_tell": 1}, "mean_difference": -0.378, "mean_absolute_difference_as_percent_of_the_mean_size": 17.5, "mean_absolute_difference_in_changes_between_members_as_percent_of_their_mean_size": 35.5}, "ωB97M-V against r²SCAN+rVV10": {"on_each_member's_sign": {"agree": 4, "disagree": 0}, "on_each_pair's_order": {"agree": 4, "disagree": 0, "too_close_to_tell": 2}, "mean_difference": -0.06, "mean_absolute_difference_as_percent_of_the_mean_size": 2.8, "mean_absolute_difference_in_changes_between_members_as_percent_of_their_mean_size": 45.2}, "RPBE against r²SCAN+rVV10": {"on_each_member's_sign": {"agree": 4, "disagree": 0}, "on_each_pair's_order": {"agree": 5, "disagree": 0, "too_close_to_tell": 1}, "mean_difference": -1.35, "mean_absolute_difference_as_percent_of_the_mean_size": 62.8, "mean_absolute_difference_in_changes_between_members_as_percent_of_their_mean_size": 93.5}}}, {"quantity": "the saddle's energy from the gas, in eV", "methods_and_checks": ["A model of a step in thermal atomic layer etching. Materials and reagents are varied systematically, so this pair needn't be a known or workable etch. A star marks what is bound to the surface. Each gas is the one written molecule, though some would condense or form dimers, as those of Al and Ga do strongly. Plane-wave PAW DFT on slabs in the DFT code, with no zero-point terms. A learned potential proposed the structures, r²SCAN+rVV10 converged them, and any other method is a single point on those. This sort missed our check against the temperatures at which chlorosilanes begin to exchange Cl for F on fluoride powders, which tests only an order. Over 14 cases, the path's highest point over the free reagent in r²SCAN+rVV10 put 16 of 22 like pairs (73%) in the measured order, where the mark was 75% and chance gives 50%. No other reagent or sort of surface was tested. Si(CH₃)₄, which doesn't react, lay above SiCl₄ on 5 of the 5 fluorides that have both values, where the mark was 5 of 6. No single step's measured barrier was found. RPBE has no dispersion term, so can put a state that dispersion binds, as it does a large adsorbed molecule, far too high. The methods' agreement is therefore also counted without it. A search with twice the effort and another seed led DFT to a highest saddle or a product over 0.1 eV lower in 8 of 28 repeated cases (by up to 1.19 eV), and to another sort of outcome in 3. On bare oxides alone, it found a lower one in 4 of 7. "], "members": [{"member": "CH₃", "note": "F* + Al(CH₃)₃ → CH₃* + AlF(CH₃)₂. Al goes to a terminal F of the same Zr atom. The Al–F bond is already made at the path's start, and its forming may have a barrier. In r²SCAN+rVV10 this path's own products lie 1.5 eV above the saddle. Its own record lists a doubt.", "r²SCAN+rVV10": -1.22, "HSE06-D3(BJ)": -1.13, "rev-vdW-DF2": -0.9, "RPBE": 0.15, "ωB97M-V": -1.21}, {"member": "Cl", "note": "F* + AlCl(CH₃)₂ → Cl* + AlF(CH₃)₂. Al goes to a terminal F of the same Zr atom. The Al–F bond is already made at the path's start, and its forming may have a barrier. In r²SCAN+rVV10 this path's own products lie 1.5 eV above the saddle. Its own record lists a doubt.", "r²SCAN+rVV10": -1.48, "HSE06-D3(BJ)": -1.36, "rev-vdW-DF2": -1.15, "RPBE": -0.05, "ωB97M-V": -1.46}, {"member": "H", "note": "F* + AlH(CH₃)₂ → H* + AlF(CH₃)₂. Al goes to a terminal F of the same Zr atom. The Al–F bond is already made at the path's start, and its forming may have a barrier. In r²SCAN+rVV10 this path's own products lie 1.8 eV above the saddle. Its own record lists a doubt.", "r²SCAN+rVV10": -1.24, "HSE06-D3(BJ)": -1.14, "rev-vdW-DF2": -0.93, "RPBE": -0.03, "ωB97M-V": -1.25}, {"member": "OCH₃", "note": "F* + Al(CH₃)₂(OCH₃) → OCH₃* + AlF(CH₃)₂. Al goes to a terminal F of the same Zr atom. The Al–F bond is already made at the path's start, and its forming may have a barrier. In r²SCAN+rVV10 this path's own products lie 1.4 eV above the saddle. Its own record lists a doubt.", "r²SCAN+rVV10": -2.09, "HSE06-D3(BJ)": -1.93, "rev-vdW-DF2": -1.68, "RPBE": -0.45, "ωB97M-V": -2.05}], "agreement": {"margin": 0.03, "all methods but RPBE": {"on_each_member's_sign": {"agree": 4, "disagree": 0}, "on_each_pair's_order": {"agree": 5, "disagree": 0, "too_close_to_tell": 1}}, "all methods": {"on_each_member's_sign": {"agree": 2, "disagree": 1, "too_close_to_tell": 1}, "on_each_pair's_order": {"agree": 4, "disagree": 0, "too_close_to_tell": 2}}, "HSE06-D3(BJ) against r²SCAN+rVV10": {"on_each_member's_sign": {"agree": 4, "disagree": 0}, "on_each_pair's_order": {"agree": 5, "disagree": 0, "too_close_to_tell": 1}, "mean_difference": 0.117, "mean_absolute_difference_as_percent_of_the_mean_size": 7.8, "mean_absolute_difference_in_changes_between_members_as_percent_of_their_mean_size": 8.1}, "rev-vdW-DF2 against r²SCAN+rVV10": {"on_each_member's_sign": {"agree": 4, "disagree": 0}, "on_each_pair's_order": {"agree": 5, "disagree": 0, "too_close_to_tell": 1}, "mean_difference": 0.342, "mean_absolute_difference_as_percent_of_the_mean_size": 22.7, "mean_absolute_difference_in_changes_between_members_as_percent_of_their_mean_size": 10.9}, "ωB97M-V against r²SCAN+rVV10": {"on_each_member's_sign": {"agree": 4, "disagree": 0}, "on_each_pair's_order": {"agree": 5, "disagree": 0, "too_close_to_tell": 1}, "mean_difference": 0.015, "mean_absolute_difference_as_percent_of_the_mean_size": 1.3, "mean_absolute_difference_in_changes_between_members_as_percent_of_their_mean_size": 5.6}, "RPBE against r²SCAN+rVV10": {"on_each_member's_sign": {"agree": 2, "disagree": 1, "too_close_to_tell": 1}, "on_each_pair's_order": {"agree": 4, "disagree": 0, "too_close_to_tell": 2}, "mean_difference": 1.41, "mean_absolute_difference_as_percent_of_the_mean_size": 93.7, "mean_absolute_difference_in_changes_between_members_as_percent_of_their_mean_size": 47.4}}}, {"quantity": "the adsorption energy, in eV", "methods_and_checks": ["A model of a step in thermal atomic layer etching. Materials and reagents are varied systematically, so this pair needn't be a known or workable etch. A star marks what is bound to the surface. Each gas is the one written molecule, though some would condense or form dimers, as those of Al and Ga do strongly. Plane-wave PAW DFT on slabs in the DFT code, with no zero-point terms. A learned potential proposed the structures, r²SCAN+rVV10 converged them, and any other method is a single point on those. This sort missed our check against the temperatures at which chlorosilanes begin to exchange Cl for F on fluoride powders, which tests only an order. Over 14 cases, the path's highest point over the free reagent in r²SCAN+rVV10 put 16 of 22 like pairs (73%) in the measured order, where the mark was 75% and chance gives 50%. No other reagent or sort of surface was tested. Si(CH₃)₄, which doesn't react, lay above SiCl₄ on 5 of the 5 fluorides that have both values, where the mark was 5 of 6. No single step's measured barrier was found. RPBE has no dispersion term, so can put a state that dispersion binds, as it does a large adsorbed molecule, far too high. The methods' agreement is therefore also counted without it. A search with twice the effort and another seed led DFT to a highest saddle or a product over 0.1 eV lower in 8 of 28 repeated cases (by up to 1.19 eV), and to another sort of outcome in 3. On bare oxides alone, it found a lower one in 4 of 7. "], "members": [{"member": "CH₃", "note": "F* + Al(CH₃)₃ → CH₃* + AlF(CH₃)₂. The gas is bound as an adduct, by its Al to the surface's F. Its own record lists a doubt.", "r²SCAN+rVV10": -1.41, "HSE06-D3(BJ)": -1.32, "rev-vdW-DF2": -1.06, "RPBE": -0.07, "ωB97M-V": -1.33}, {"member": "Cl", "note": "F* + AlCl(CH₃)₂ → Cl* + AlF(CH₃)₂. The gas is bound as an adduct, by its Al to the surface's F. Its own record lists a doubt.", "r²SCAN+rVV10": -1.79, "HSE06-D3(BJ)": -1.7, "rev-vdW-DF2": -1.4, "RPBE": -0.25, "ωB97M-V": -1.74}, {"member": "H", "note": "F* + AlH(CH₃)₂ → H* + AlF(CH₃)₂. The gas is bound as an adduct, by its Al to the surface's F. Its own record lists a doubt.", "r²SCAN+rVV10": -1.84, "HSE06-D3(BJ)": -1.79, "rev-vdW-DF2": -1.49, "RPBE": -0.59, "ωB97M-V": -1.75}, {"member": "OCH₃", "note": "F* + Al(CH₃)₂(OCH₃) → OCH₃* + AlF(CH₃)₂. The gas is bound as an adduct, by its Al to the surface's F. Its own record lists a doubt.", "r²SCAN+rVV10": -2.47, "HSE06-D3(BJ)": -2.36, "rev-vdW-DF2": -2.1, "RPBE": -1.05, "ωB97M-V": -2.43}], "agreement": {"margin": 0.03, "all methods but RPBE": {"on_each_member's_sign": {"agree": 4, "disagree": 0}, "on_each_pair's_order": {"agree": 5, "disagree": 0, "too_close_to_tell": 1}}, "all methods": {"on_each_member's_sign": {"agree": 4, "disagree": 0}, "on_each_pair's_order": {"agree": 5, "disagree": 0, "too_close_to_tell": 1}}, "HSE06-D3(BJ) against r²SCAN+rVV10": {"on_each_member's_sign": {"agree": 4, "disagree": 0}, "on_each_pair's_order": {"agree": 6, "disagree": 0}, "mean_difference": 0.085, "mean_absolute_difference_as_percent_of_the_mean_size": 4.5, "mean_absolute_difference_in_changes_between_members_as_percent_of_their_mean_size": 5.6}, "rev-vdW-DF2 against r²SCAN+rVV10": {"on_each_member's_sign": {"agree": 4, "disagree": 0}, "on_each_pair's_order": {"agree": 6, "disagree": 0}, "mean_difference": 0.365, "mean_absolute_difference_as_percent_of_the_mean_size": 19.4, "mean_absolute_difference_in_changes_between_members_as_percent_of_their_mean_size": 4.3}, "ωB97M-V against r²SCAN+rVV10": {"on_each_member's_sign": {"agree": 4, "disagree": 0}, "on_each_pair's_order": {"agree": 5, "disagree": 0, "too_close_to_tell": 1}, "mean_difference": 0.065, "mean_absolute_difference_as_percent_of_the_mean_size": 3.5, "mean_absolute_difference_in_changes_between_members_as_percent_of_their_mean_size": 5.6}, "RPBE against r²SCAN+rVV10": {"on_each_member's_sign": {"agree": 4, "disagree": 0}, "on_each_pair's_order": {"agree": 6, "disagree": 0}, "mean_difference": 1.39, "mean_absolute_difference_as_percent_of_the_mean_size": 73.9, "mean_absolute_difference_in_changes_between_members_as_percent_of_their_mean_size": 29.4}}}, {"quantity": "the reaction energy, in eV", "methods_and_checks": ["A model of a step in thermal atomic layer etching. Materials and reagents are varied systematically, so this pair needn't be a known or workable etch. A star marks what is bound to the surface. Each gas is the one written molecule, though some would condense or form dimers, as those of Al and Ga do strongly. Plane-wave PAW DFT on slabs in the DFT code, with no zero-point terms. A learned potential proposed the structures, r²SCAN+rVV10 converged them, and any other method is a single point on those. This sort missed our check against the temperatures at which chlorosilanes begin to exchange Cl for F on fluoride powders, which tests only an order. Over 14 cases, the path's highest point over the free reagent in r²SCAN+rVV10 put 16 of 22 like pairs (73%) in the measured order, where the mark was 75% and chance gives 50%. No other reagent or sort of surface was tested. Si(CH₃)₄, which doesn't react, lay above SiCl₄ on 5 of the 5 fluorides that have both values, where the mark was 5 of 6. No single step's measured barrier was found. RPBE has no dispersion term, so can put a state that dispersion binds, as it does a large adsorbed molecule, far too high. The methods' agreement is therefore also counted without it. A search with twice the effort and another seed led DFT to a highest saddle or a product over 0.1 eV lower in 8 of 28 repeated cases (by up to 1.19 eV), and to another sort of outcome in 3. On bare oxides alone, it found a lower one in 4 of 7. "], "members": [{"member": "CH₃", "note": "F* + Al(CH₃)₃ → CH₃* + AlF(CH₃)₂. Its own record lists a doubt.", "r²SCAN+rVV10": 0.24, "HSE06-D3(BJ)": 0.22, "rev-vdW-DF2": 0.29, "RPBE": 0.45, "ωB97M-V": 0.24}, {"member": "Cl", "note": "F* + AlCl(CH₃)₂ → Cl* + AlF(CH₃)₂. Its own record lists a doubt.", "r²SCAN+rVV10": 0.04, "HSE06-D3(BJ)": 0.03, "rev-vdW-DF2": 0.04, "RPBE": 0.18, "ωB97M-V": 0.06}, {"member": "H", "note": "F* + AlH(CH₃)₂ → H* + AlF(CH₃)₂. The surface after is in the lowest form that was found with the ligand on that atom, and not the path's own. In that form, 1 H lies under the surface, and no way there was calculated. So that state's energy isn't that of binding on top. Its own record lists a doubt.", "r²SCAN+rVV10": 0.35, "rev-vdW-DF2": 0.24, "RPBE": 0.08, "HSE06-D3(BJ)": 0.26, "ωB97M-V": 0.36}, {"member": "OCH₃", "note": "F* + Al(CH₃)₂(OCH₃) → OCH₃* + AlF(CH₃)₂. Its own record lists a doubt.", "r²SCAN+rVV10": -0.65, "HSE06-D3(BJ)": -0.68, "rev-vdW-DF2": -0.65, "RPBE": -0.5, "ωB97M-V": -0.65}], "agreement": {"margin": 0.03, "all methods but RPBE": {"on_each_member's_sign": {"agree": 3, "disagree": 0, "too_close_to_tell": 1}, "on_each_pair's_order": {"agree": 5, "disagree": 1}}, "all methods": {"on_each_member's_sign": {"agree": 3, "disagree": 0, "too_close_to_tell": 1}, "on_each_pair's_order": {"agree": 4, "disagree": 2}}, "HSE06-D3(BJ) against r²SCAN+rVV10": {"on_each_member's_sign": {"agree": 3, "disagree": 0, "too_close_to_tell": 1}, "on_each_pair's_order": {"agree": 6, "disagree": 0}, "mean_difference": -0.0375, "mean_absolute_difference_as_percent_of_the_mean_size": 11.7, "mean_absolute_difference_in_changes_between_members_as_percent_of_their_mean_size": 7.8}, "rev-vdW-DF2 against r²SCAN+rVV10": {"on_each_member's_sign": {"agree": 4, "disagree": 0}, "on_each_pair's_order": {"agree": 5, "disagree": 1}, "mean_difference": -0.015, "mean_absolute_difference_as_percent_of_the_mean_size": 12.5, "mean_absolute_difference_in_changes_between_members_as_percent_of_their_mean_size": 15.0}, "ωB97M-V against r²SCAN+rVV10": {"on_each_member's_sign": {"agree": 4, "disagree": 0}, "on_each_pair's_order": {"agree": 6, "disagree": 0}, "mean_difference": 0.0075, "mean_absolute_difference_as_percent_of_the_mean_size": 2.3, "mean_absolute_difference_in_changes_between_members_as_percent_of_their_mean_size": 2.2}, "RPBE against r²SCAN+rVV10": {"on_each_member's_sign": {"agree": 4, "disagree": 0}, "on_each_pair's_order": {"agree": 4, "disagree": 2}, "mean_difference": 0.0575, "mean_absolute_difference_as_percent_of_the_mean_size": 60.2, "mean_absolute_difference_in_changes_between_members_as_percent_of_their_mean_size": 45.3}}}]}